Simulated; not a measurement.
{"title": "H₂O breaking the Si–O back bond of (*O)₂(*S)SiF, on α-cristobalite SiO₂(101) with 4.9 single silanols per nm²", "sort": "cleavage of a back bond", "process": "chemical etching, by neutral molecules or atoms in a vacuum, with no ions, light or solvent", "equation": "(*O)₂(*S)SiF + H₂O(g) → (*O)(*S)SiF(OH) + *OH", "notation": "A star marks an atom that is bound to the rest of the solid, a dot a dangling bond, and (g) one molecule or atom in the gas.", "surface": "α-cristobalite SiO₂(101) with 4.9 single silanols per nm². S took the place of one of the O atoms that bind the reacting atom to the solid. On the reacting Si atom, F took the place of OH.", "molecules": ["H₂O, water"], "series": [{"series": "A molecule breaks one of a surface atom's bonds (the proton's relay: none; the surface: α-cristobalite SiO₂(101) with 4.9 single silanols per nm²; the site: 1; the bond: to *O (a back bond); the atom's end groups: F; the atom's bonds to the solid: 3; the atom's replaced neighbours: 1 S)", "what_changes": "the etchant", "here": "H₂O"}, {"series": "A molecule breaks one of a surface atom's bonds (the etchant: H₂O; the proton's relay: none; the surface: α-cristobalite SiO₂(101) with 4.9 single silanols per nm²; the site: 1; the atom's end groups: F; the atom's bonds to the solid: 3; the atom's replaced neighbours: 1 S; the kind of bond: one to the solid)", "what_changes": "the bond", "here": "to *O (a back bond)"}, {"series": "A molecule breaks one of a surface atom's bonds (the etchant: H₂O; the proton's relay: none; the surface: α-cristobalite SiO₂(101) with 4.9 single silanols per nm²; the site: 1; the atom's end groups: F; the atom's bonds to the solid: 3; the kind of bond: one to the solid)", "what_changes": "the atom's replaced neighbours, and where an atom has unlike bonds the one that breaks", "here": "1 S, bond to *O (a back bond)"}], "method": {"slab": "The slab was cut from the bulk crystal, with two sheets of tetrahedra. Its lowest layers are held at the bulk's places, and their cut bonds are capped with H. Its top was annealed with the learned potential PET-MAD-S 1.6, and r²SCAN+rVV10 then chose among several forms. For this record DFT relaxed all but the 40 held atoms of the slab's 111 (Si₃₂H₁₅SO₆₂F), in a periodic cell of 12.86 by 12.86 Å at 99° (1.63 nm²) that is 22.5 Å high.", "dft": "Plane-wave PAW DFT, with a cutoff of 570 eV (around which the plane waves fade out), the Γ point alone, Gaussian smearing of 0.01 eV and a dipole correction. Each gas is one molecule in a box, at the same cutoff. Structures were converged on r²SCAN+rVV10's own forces, to 0.03 eV/Å unless a doubt says otherwise, by our optimiser, in which a learned potential only chooses the next point. Each energy is then a single point with a search for lower electronic states, magnetic ones included. The values in HSE06-D3(BJ), rev-vdW-DF2, RPBE and ωB97M-V are such single points on r²SCAN+rVV10's structures, and not those methods' own minima or saddles. RPBE has no dispersion term, so can put a state that dispersion binds, as it does a large adsorbed molecule, far too high.", "search": "Paths were searched with the potential PET-MAD (PET-MAD-S 1.6, learned from r²SCAN without spin), with D3(BJ) added. From 2 choices of reacting atoms it relaxed 174 poses with the bonds half made, tried to climb from 24 of them to saddles, and drove the bonds from 16 other starts, and found 37 paths, repeats included. 6 of the lowest paths were then tried in DFT. The record gives one that runs downhill from the gas if there is one, and otherwise the lowest, preferring those without side reactions. Each saddle has a negative curvature in DFT, and was followed down on both sides. A lower path, or another reaction altogether, may exist. Any barrier between the gas and the path's start wasn't searched for in DFT. Beside those counts, a second search from 32 new starts, with another learned potential, offered DFT two further paths. The path that is given came from it. The lowest product was also sought by a second search, from new starts.", "clusters": "A value “on a cluster” is the slab's in ωB97M-V, plus the named method's less ωB97M-V's on H7FO3SSi2, which is cut from each structure around the reacting atoms, with H on its 5 cut bonds. A gas is its own cluster. Those runs are the DFT code's, all-electron and scalar-relativistic, with the functionals in x2c-TZVPPall with added diffuse functions, and with no counterpoise correction. CCSD(T) is on restricted Hartree–Fock orbitals, with a frozen core and frozen natural orbitals, in x2c-TZVPPall, and MP2 adds the step to x2c-QZVPPall with diffuse functions, without extrapolating. Whatever the cluster leaves out, such as most of a molecule's binding by dispersion, stays the hybrid's. As a test of the cut, the change from r²SCAN+rVV10 to ωB97M-V in the barrier differs by 0.02 eV between cluster and slab, or 1% of that value. The lowest product has a cluster of its own, around its reacting atoms and any other changed bonds, which is cut from the surface before the step too. No test of that cut is given.", "zero_point_terms": "They are harmonic, from the vibrations of 9 atoms at and around the reacting bonds, with all the others held.", "warnings": "The optimiser's points go through the program's interface for dynamics, which can warn of a trajectory's energy whenever the search jumps to an unrelated structure. A real change of electronic state at a given structure shows against its single point, and is then listed as a doubt."}, "known_errors": ["Where 17 saddles from the same search were set against experiments, mostly for small molecules on silicon and metals, r²SCAN+rVV10's energy from the gas was off by 0.38 eV on average (70% of their mean size), and too low in 16. Against seven measured activation energies of eliminations from silanes, halodisilanes and germanes in the gas, r²SCAN+rVV10 with zero-point terms was off by 0.18 eV on average (8%), and missed our mark on the changes between like reactions (0.28 eV off, or about 100% of their mean size). On those molecules ωB97M-V (7%) and CCSD(T) (5%) met our marks. The highest step of one atom's removal didn't predict the measured activation energies of eight whole etches of Si and SiO₂, and missed our mark. Three of those, all by halogens or their atoms, had a stage for which no path to a stable product was found, and the other five were off by 0.8 eV on average (about 80%).", "In a random 44 steps with a whole barrier, a harder search from another seed moved that by a mean 0.04 eV (3%), and lowered no highest saddle by over 0.05 eV, but in two it found only a barrier 0.3 or 0.5 eV (5 or 48%) higher. Of eight with a partial or stray path, it lowered one by 1.05 eV (75% of those barriers' mean). Of 11 with no barrier, it gave a saddle in one. ", "Energies are electronic ones, extrapolated to no smearing, with no zero-point, thermal or entropy terms and no spin–orbit coupling. They hold for this slab and coverage, and the slab's size wasn't varied for this case."], "reacting_bonds": {"mechanism_searched": "The reacting Si atom gains OH, and the O atom from which it parts gains H.", "site_and_mechanism": "directly", "bonds_to_form": ["Si81–O112", "O78–H113"], "bonds_to_break": ["O112–H113", "Si81–O78"]}, "outcome": "One saddle was found on the path.", "values": [{"quantity": "barrier", "definition": "The energy of the saddle less that of the adsorbed complex. The path itself starts 0.16 eV above the latter, and no barrier between those two was calculated.", "eV": {"r²SCAN+rVV10": 1.83, "CCSD(T) on a cluster": 2.03, "HSE06-D3(BJ)": 1.89, "rev-vdW-DF2": 1.78, "RPBE": 1.95, "ωB97M-V": 1.92}, "agreement": "The slab's 4 methods with dispersion span 0.14 eV, or 8% of r²SCAN+rVV10's value.", "zero_point_term_to_add_eV": {"r²SCAN+rVV10": -0.09}}, {"quantity": "saddle's energy from the gas", "definition": "The energy of the saddle less that of the reactants apart. It's negative where the saddle lies below the gas's level.", "eV": {"r²SCAN+rVV10": 1.18, "CCSD(T) on a cluster": 1.42, "HSE06-D3(BJ)": 1.28, "rev-vdW-DF2": 1.18, "RPBE": 1.63, "ωB97M-V": 1.32}, "agreement": "The slab's 4 methods with dispersion agree on the sign, and span 0.14 eV, or 12% of r²SCAN+rVV10's value. RPBE, without dispersion, has the same sign as r²SCAN+rVV10.", "zero_point_term_to_add_eV": {"r²SCAN+rVV10": 0.0}}, {"quantity": "reverse barrier", "definition": "The energy of the saddle less that of the path's end.", "eV": {"r²SCAN+rVV10": 0.87, "CCSD(T) on a cluster": 1.0, "HSE06-D3(BJ)": 0.85, "rev-vdW-DF2": 0.78, "RPBE": 0.81, "ωB97M-V": 0.96}, "agreement": "The slab's 4 methods with dispersion span 0.18 eV, or 21% of r²SCAN+rVV10's value.", "zero_point_term_to_add_eV": {"r²SCAN+rVV10": -0.09}}, {"quantity": "adsorption energy", "definition": "The energy of the adsorbed complex less that of the reactants apart. It's negative where the gas binds, before it reacts. Only places near the reacting sites were searched.", "eV": {"r²SCAN+rVV10": -0.65, "CCSD(T) on a cluster": -0.61, "HSE06-D3(BJ)": -0.61, "rev-vdW-DF2": -0.6, "RPBE": -0.32, "ωB97M-V": -0.6}, "agreement": "The slab's 4 methods with dispersion agree on the sign, and span 0.05 eV, or 8% of r²SCAN+rVV10's value. RPBE, without dispersion, has the same sign as r²SCAN+rVV10.", "zero_point_term_to_add_eV": {"r²SCAN+rVV10": 0.09}}, {"quantity": "reaction energy", "definition": "The energy of the path's end less that of the reactants apart. It's negative where the step releases energy. The product is the minimum in which this path ends, and may not be the lowest.", "eV": {"r²SCAN+rVV10": 0.31, "CCSD(T) on a cluster": 0.43, "HSE06-D3(BJ)": 0.43, "rev-vdW-DF2": 0.4, "RPBE": 0.82, "ωB97M-V": 0.36}, "agreement": "The slab's 4 methods with dispersion agree on the sign, and span 0.12 eV, or 39% of r²SCAN+rVV10's value. RPBE, without dispersion, has the same sign as r²SCAN+rVV10.", "zero_point_term_to_add_eV": {"r²SCAN+rVV10": 0.09}}, {"quantity": "reaction energy to the lowest product found", "definition": "The same equation's energy, to the lowest product of a separate search over sites and conformers, which a learned potential proposed and DFT relaxed. No path to that product was calculated. This case's series take this value. Its route or site: directly. In it O57 is bonded to H113 and Si53; Si81 is bonded to F111, O78, O112 and S85; O112 is bonded to H114 and Si81; H113 is bonded to O57.", "eV": {"r²SCAN+rVV10": -0.18, "CCSD(T) on a cluster": -0.07, "HSE06-D3(BJ)": -0.09, "rev-vdW-DF2": -0.11, "RPBE": 0.24, "ωB97M-V": -0.13}, "agreement": "The slab's 4 methods with dispersion agree on the sign, and span 0.09 eV, or 50% of r²SCAN+rVV10's value. RPBE, without dispersion, has the opposite sign to r²SCAN+rVV10."}], "rate_constants": {"about": "log₁₀ of rates in s⁻¹ over one saddle at one site, by harmonic transition-state theory. Each takes its method's energies, and r²SCAN+rVV10's quantum vibrations of the atoms that the zero-point terms cover, with those under 50 cm⁻¹ raised to that. The spread is that of the methods with dispersion. It isn't the whole error, since tunnelling, other paths, anharmonic motion and the other atoms' entropy are left out. None is given where a barrier is too low for the theory, or from a molecule that the method binds by under 3kT. They haven't been checked against measurements, and aren't rates of growth or etching.", "tables": [{"of": "From the gas over the saddle. It's for a free site and an ideal gas at 1 Torr, and holds while adsorbed molecules mostly desorb again. None is given where they would mostly fill the site.", "rates": [{"celsius": 25, "log10_per_second": {"r²SCAN+rVV10": -17.6, "CCSD(T) on a cluster": -21.8, "HSE06-D3(BJ)": -19.3, "rev-vdW-DF2": -17.7, "RPBE": -25.3, "ωB97M-V": -20.0}, "spread_in_decades": 4.2}, {"celsius": 250, "log10_per_second": {"r²SCAN+rVV10": -9.3, "CCSD(T) on a cluster": -11.7, "HSE06-D3(BJ)": -10.3, "rev-vdW-DF2": -9.3, "RPBE": -13.7, "ωB97M-V": -10.7}, "spread_in_decades": 2.4}, {"celsius": 600, "log10_per_second": {"r²SCAN+rVV10": -4.7, "CCSD(T) on a cluster": -6.2, "HSE06-D3(BJ)": -5.3, "rev-vdW-DF2": -4.8, "RPBE": -7.4, "ωB97M-V": -5.6}, "spread_in_decades": 1.5}]}, {"of": "From the adsorbed complex over the saddle. The molecule can desorb instead, so this doesn't rank gases by how readily they react.", "rates": [{"celsius": 25, "log10_per_second": {"r²SCAN+rVV10": -17.3, "CCSD(T) on a cluster": -20.7, "HSE06-D3(BJ)": -18.4, "rev-vdW-DF2": -16.5, "RPBE": -19.3, "ωB97M-V": -18.9}, "spread_in_decades": 4.2}, {"celsius": 250, "log10_per_second": {"r²SCAN+rVV10": -4.8, "CCSD(T) on a cluster": -6.8, "HSE06-D3(BJ)": -5.5, "rev-vdW-DF2": -4.4, "RPBE": -6.0, "ωB97M-V": -5.8}, "spread_in_decades": 2.4}, {"celsius": 600, "log10_per_second": {"r²SCAN+rVV10": 1.8, "CCSD(T) on a cluster": 0.6, "HSE06-D3(BJ)": 1.4, "rev-vdW-DF2": 2.0, "RPBE": null, "ωB97M-V": 1.2}, "spread_in_decades": 1.4}]}, {"of": "Backwards from the path's end over the saddle.", "rates": [{"celsius": 25, "log10_per_second": {"r²SCAN+rVV10": -0.6, "CCSD(T) on a cluster": -2.8, "HSE06-D3(BJ)": -0.4, "rev-vdW-DF2": 0.8, "RPBE": 0.4, "ωB97M-V": -2.2}, "spread_in_decades": 3.6}, {"celsius": 250, "log10_per_second": {"r²SCAN+rVV10": 5.1, "CCSD(T) on a cluster": 3.8, "HSE06-D3(BJ)": 5.2, "rev-vdW-DF2": 5.8, "RPBE": 5.6, "ωB97M-V": 4.2}, "spread_in_decades": 2.0}, {"celsius": 600, "log10_per_second": {"r²SCAN+rVV10": 8.0, "CCSD(T) on a cluster": 7.3, "HSE06-D3(BJ)": 8.1, "rev-vdW-DF2": 8.5, "RPBE": 8.4, "ωB97M-V": 7.5}, "spread_in_decades": 1.2}]}]}, "states": {"about": "All of these are r²SCAN+rVV10's, unless a key names another method. An atom's number is its place in the cell, and a bonded neighbour is any atom within about 1.3 times the sum of the covalent radii, which at a saddle can be a mere contact. Energies count from the surface before the step, with any arriving gas far away. An imaginary wavenumber is from DFT's curvature along a direction that the optimiser's model gave, so its size is a lower limit. Stiff vibrations are the harmonic ones above 1300 cm⁻¹, of the atoms around the reacting bonds alone. A slab's gap and edges are those of the whole thin slab at its k-points, surface states and underside included, so they aren't the material's own. Where a molecule has no bound empty level, its LUMO is a state of its box. The dipole is the whole cell's, and is positive where its positive end is on top.", "in_order": [{"state": "the surface before the step", "is": "a minimum", "lengths_Å": {"Si81–O78": 1.61}, "bonded_neighbours_Å": {"O78": "Si81 1.61, Si54 1.62", "Si81": "F111 1.59, O78 1.61, O57 1.61, S85 2.09"}, "bader_charges_e": {"O78": -1.69, "Si81": 3.25}, "gap_eV": {"r²SCAN+rVV10": 5.66, "HSE06-D3(BJ)": 6.43}, "band_edges_from_the_vacuum_eV": {"r²SCAN+rVV10": {"highest_filled": -7.24, "lowest_empty": -1.57}, "HSE06-D3(BJ)": {"highest_filled": -7.82, "lowest_empty": -1.4}}, "dipole_e_Å": -0.12, "angles_deg": {"Si81–O78–Si54": 138}}, {"state": "the arriving gas", "is": "a molecule of H₂O", "lengths_Å": {"O112–H113": 0.96}, "stiff_vibrations_per_cm": [1643, 3811, 3912], "bonded_neighbours_Å": {"O112": "H113 0.96, H114 0.96", "H113": "O112 0.96"}, "bader_charges_e": {"O112": -1.14, "H113": 0.57}, "homo_lumo_gap_eV": {"r²SCAN+rVV10": 7.22, "HSE06-D3(BJ)": 7.97}}, {"state": "the adsorbed complex", "is": "a minimum off the path, the lowest that was found with the gas whole, which may lie at another site", "energy_eV": -0.65, "lengths_Å": {"O112–H113": 0.96, "O112–H102": 1.73, "H114–O97": 2.06}, "stiff_vibrations_per_cm": [1647, 3676, 3865], "bonded_neighbours_Å": {"O97": "H101 0.97, Si73 1.63", "H102": "O98 0.99", "O112": "H113 0.96, H114 0.97", "H113": "O112 0.96", "H114": "O112 0.97"}, "bader_charges_e": {"O97": -1.45, "H102": 0.66, "O112": -1.18, "H113": 0.58, "H114": 0.62, "sum over the atoms from the gas": 0.03}, "gap_eV": {"r²SCAN+rVV10": 5.6, "HSE06-D3(BJ)": 6.35}, "dipole_e_Å": -0.11}, {"state": "the path's start", "is": "a minimum", "energy_eV": -0.49, "lengths_Å": {"Si81–O112": 3.39, "O78–H113": 3.04, "O112–H113": 0.97, "Si81–O78": 1.61}}, {"state": "the saddle", "is": "a saddle", "energy_eV": 1.18, "lengths_Å": {"Si81–O112": 1.86, "O78–H113": 1.16, "O112–H113": 1.27, "Si81–O78": 1.82}, "angles_deg": {"H113–O112–Si81": 78, "O78–Si81–O112": 72, "O112–H113–O78": 126, "Si81–O78–H113": 82}, "imaginary_wavenumber_per_cm": 886, "stiff_vibrations_per_cm": [1942, 3825], "bonded_neighbours_Å": {"O78": "H113 1.16, Si54 1.66, Si81 1.82", "Si81": "F111 1.64, O57 1.65, O78 1.82, O112 1.86, S85 2.12", "O112": "H114 0.96, Si81 1.86", "H113": "O78 1.16"}, "bader_charges_e": {"O78": -1.58, "Si81": 3.24, "O112": -1.34, "H113": 0.65, "sum over the atoms from the gas": -0.08}, "gap_eV": {"r²SCAN+rVV10": 5.46, "HSE06-D3(BJ)": 6.16}, "dipole_e_Å": 0.12}, {"state": "the path's end", "is": "a minimum", "energy_eV": 0.31, "lengths_Å": {"Si81–O112": 1.65, "O78–H113": 0.97, "O112–H113": 3.07, "Si81–O78": 2.61}, "stiff_vibrations_per_cm": [3731, 3793], "bonded_neighbours_Å": {"O78": "H113 0.97, Si54 1.63", "Si81": "F111 1.60, O57 1.62, O112 1.65, S85 2.13", "O112": "H114 0.96, Si81 1.65", "H113": "O78 0.97"}, "bader_charges_e": {"O78": -1.47, "Si81": 3.23, "O112": -1.41, "H113": 0.62, "sum over the atoms from the gas": -0.18}, "gap_eV": {"r²SCAN+rVV10": 5.76, "HSE06-D3(BJ)": 6.49}, "dipole_e_Å": 0.06}]}, "structures": {"about": "Positions in Å of the reacting groups and the atoms that hold them, with the vacuum along +z. The minima and saddles are r²SCAN+rVV10's. The slab is periodic in its plane, so two bonded atoms may be printed a cell apart.", "the path's start": "Si54 4.56 0.38 11.29; O57 7.37 -1.51 11.55; O78 5.72 0.31 12.43; Si81 7.00 -0.57 12.80; S85 8.54 0.66 13.52; F111 6.65 -1.57 14.00; O112 4.78 0.15 15.26; H113 4.31 0.98 15.04; H114 4.75 0.07 16.22", "the saddle": "Si54 4.59 0.36 11.25; O57 7.33 -1.48 11.68; O78 5.77 0.33 12.41; Si81 7.08 -0.72 13.12; S85 8.59 0.70 13.56; F111 7.39 -2.05 14.04; O112 5.91 -0.25 14.49; H113 5.51 0.47 13.53; H114 6.28 0.06 15.32", "the path's end": "Si54 4.60 0.40 11.22; O57 7.44 -1.75 11.98; O78 5.71 0.47 12.41; Si81 7.50 -1.11 13.47; S85 8.39 0.82 13.57; F111 8.44 -2.01 14.40; O112 6.10 -1.24 14.33; H113 6.19 1.29 12.59; H114 6.21 -1.92 15.01"}, "run_times": ["relaxations with the learned potential PET-MAD and D3(BJ) (111 atoms): 95 s on 8 vCPUs (AMD EPYC).", "r²SCAN+rVV10 relaxation, with the learned potential PET-MAD choosing the steps, 10 runs (111 to 114 atoms): 31 to 105 s each on 16 vCPUs (AMD EPYC, AMD EPYC 9755, Intel Xeon).", "r²SCAN+rVV10 single point, with a search for lower electronic states, 13 runs (111 to 114 atoms): 42 to 128 s each on 16 vCPUs (AMD EPYC, AMD EPYC 9755, Intel Xeon).", "search for the lowest product with the learned potential PET-MAD and D3(BJ) (114 atoms): 400 s on 16 vCPUs (AMD EPYC).", "search for the step's paths with the learned potential PET-MAD and D3(BJ) (114 atoms): 3,091 s on 16 vCPUs (AMD EPYC).", "starts for a second search with the learned potential PET-MAD and D3(BJ) (114 atoms): 274 s on 8 vCPUs (Intel Xeon).", "searches for saddles and their ends with a learned potential, and not DFT (114 atoms): 94 s on one shared H100.", "single points on a second search's paths with the learned potential PET-MAD and D3(BJ) (114 atoms): 106 s on 4 vCPUs (Intel Xeon).", "r²SCAN+rVV10 relaxation of a molecule in the DFT code, with the learned potential PET-MAD choosing the steps (3 atoms): 12 s on 8 vCPUs (AMD EPYC).", "r²SCAN+rVV10 single point of a molecule in the DFT code, with a search for lower electronic states (3 atoms): 12 s on 8 vCPUs (AMD EPYC).", "r²SCAN+rVV10 search for saddles and their ends in the DFT code, with the learned potential PET-MAD choosing the steps (114 atoms): 1,660 s on 16 vCPUs (Intel Xeon 6975P-C).", "first guesses at the step's saddles with the learned potential PET-MAD and D3(BJ) (114 atoms): 450 s on 16 vCPUs (AMD EPYC).", "relaxations with a learned potential, and not DFT (114 atoms): 75 s on one shared H100.", "checks of the proposed structures with the learned potential PET-MAD and D3(BJ) (114 atoms): 41 s on 8 vCPUs (AMD EPYC).", "rev-vdW-DF2 single point, with a search for lower electronic states, 2 runs (111 to 114 atoms): 29 to 32 s each on 16 vCPUs (AMD EPYC).", "RPBE single point, with a search for lower electronic states, 2 runs (111 to 114 atoms): 22 to 26 s each on 16 vCPUs (AMD EPYC).", "HSE06-D3(BJ) single point, with a search for lower electronic states (114 atoms): 300 s on 16 vCPUs (Intel Xeon 6975P-C).", "ωB97M-V single point, with a search for lower electronic states (114 atoms): 978 s on 16 vCPUs (Intel Xeon 6975P-C).", "rev-vdW-DF2 single point of a molecule in the DFT code, with a search for lower electronic states (3 atoms): 13 s on 8 vCPUs (AMD EPYC).", "RPBE single point of a molecule in the DFT code, with a search for lower electronic states (3 atoms): 6 s on 8 vCPUs (AMD EPYC).", "HSE06-D3(BJ) single point of a molecule in the DFT code, with a search for lower electronic states (3 atoms): 12 s on 8 vCPUs (AMD EPYC).", "ωB97M-V single point of a molecule in the DFT code, with a search for lower electronic states (3 atoms): 32 s on 8 vCPUs (AMD EPYC).", "HSE06-D3(BJ) single point, with a search for lower electronic states (111 atoms): 14 s on one H200.", "ωB97M-V single point, with a search for lower electronic states (111 atoms): 31 s on one H100.", "rev-vdW-DF2 single points on 3 structures in the DFT code, with a search for lower electronic states (114 atoms): 91 s on 16 vCPUs (AMD EPYC).", "RPBE single points on 3 structures in the DFT code, with a search for lower electronic states (114 atoms): 65 s on 16 vCPUs (AMD EPYC).", "HSE06-D3(BJ) single points on 3 structures in the DFT code, with a search for lower electronic states (114 atoms): 844 s on 16 vCPUs (AMD EPYC 9755).", "ωB97M-V single points on 3 structures in the DFT code, with a search for lower electronic states (114 atoms): 2,874 s on 16 vCPUs (Intel Xeon 6975P-C).", "r²SCAN+rVV10 force constants by finite differences in the DFT code, 4 runs (111 to 114 atoms): 230 to 930 s each on 16 vCPUs (AMD EPYC, Intel Xeon).", "r²SCAN+rVV10 force constants by finite differences in the DFT code (3 atoms): 34 s on 8 vCPUs (AMD EPYC).", "single points of a molecule or a capped cluster in HSE06-D3(BJ), ωB97M-V, r²SCAN+rVV10, in a triple-zeta basis, in the DFT code, 7 runs (3 to 14 atoms): 4 to 17 s each on 8 vCPUs (AMD EPYC, AMD EPYC 9755, Intel Xeon).", "CCSD(T) of a molecule or a capped cluster in a triple-zeta basis, with MP2 in a quadruple-zeta one, in the DFT code, 6 runs (11 to 14 atoms): 25 to 57 s each on 16 vCPUs (AMD EPYC, AMD EPYC 9755, Intel Xeon, Intel Xeon 6975P-C).", "CCSD(T) of a molecule or a capped cluster in a triple-zeta basis, with MP2 in a quadruple-zeta one, in the DFT code (3 atoms): 4 s on 8 vCPUs (AMD EPYC)."]}